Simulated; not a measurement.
{"formula": "CuCo5Se8", "space_group": "F-43m", "property": "magnetic ground state among collinear orders", "method": {"name": "r²SCAN", "program": "dft", "known_error": "On metals of V to Ni other than oxides and halides in our tests, it told rightly whether a magnet has a net moment or is an antiferromagnet in 82 of 96, made strong magnets' net moments 14% too large on average, and gave moments to 13 of 22 that have no magnetic order. Its competing phases and elements may have used any of our builds. Put on one zero, their energies agreed within 0.13 meV per atom in nine of ten, but about one magnetic run in fifty ended in another state."}, "notes": ["The moments are spins alone, and a site's is that within a sphere whose radius is about 0.4 of its atom's shortest bond.", "A label such as Co1 counts that element's sites, in the structure's order.", "The polarisation is averaged over about 0.1 eV.", "In our tests r²SCAN made most magnetic metals' net moments too large, a few by over half. A weak moment can be several times too large, and even a large one may not be real.", "Without a U, r²SCAN can turn an insulating sulfide or selenide with moments into a metal, as r²SCAN did GaV₄S₈ in our tests, though most such metals had no gap in HSE06 either."], "caution": "Some of these results are doubtful; see the notes after them.", "structure": {"cell": {"a": 9.963}, "sites": [["Cu", "4a", 0, 0, 0], ["Co", "4c", 0.25, 0.25, 0.25], ["Co", "16e", 0.6259, 0.6259, 0.6259], ["Se", "16e", 0.3861, 0.3861, 0.3861], ["Se", "16e", 0.8627, 0.8627, 0.8627]], "relaxed_in": "r²SCAN", "starting_structure": "a calculated one, made by putting other elements into a structure from the Materials Project or the Crystallography Open Database and relaxing it with the learned potential PET-OMat"}, "values": {"magnetic_order": "ferromagnetic", "kind_of_order_is_decided_in_this_method": true, "net_moment_μB_per_formula_unit": 2.01, "magnetisation_T": 0.095, "site_moments_μB": {"Cu": -0.04, "Co1": 1.95, "Co2": 0.05}, "spin_polarisation_at_fermi_level_percent": 82, "whole_band_gap_of_the_insulating_spin_eV": 0.38, "list_of_orders": [{"order": "parallel spins", "energy_meV_per_magnetic_atom": 0}, {"order": "spins opposed in 1/4 of the Co1–Co1 pairs at 7.04 Å", "energy_meV_per_magnetic_atom": 27}, {"order": "spins opposed in 2/3 of the Co1–Co1 pairs at 7.04 Å", "energy_meV_per_magnetic_atom": 41}, {"order": "spins opposed in half of the Co1–Co1 pairs at 7.04 Å", "energy_meV_per_magnetic_atom": 61}]}, "ground_state": {"method": "r²SCAN", "program": "dft", "energy_above_hull_meV_per_atom": 0}, "notes_on_the_results": {"notes": ["By their coarse meshes of k-points, the list's energies can be several meV off.", "This is the lowest state found from 24 collinear starts. The list's distances and energies, per magnetic atom, are from rougher runs with fewer k-points, on the structure relaxed from parallel spins. With the full k-points, and relaxed only where that promised a gain, the best other state of short period (spins opposed in 2/3 of the pairs at 7.04 Å) lies 47 meV per magnetic atom higher. An order that turns over less often, as with two layers up and two down, or unevenly, as with one spin in four, lies closer to parallel spins, at +29 meV per magnetic atom with the full k-points, but isn't counted as the best other state. The list leaves out the state without moments, which lies at +709. The atoms that count as magnetic here are 1/5 of the Co.", "The Co ions lie on a symmetry axis and, by a rough count from the net moment, may have their d level partly filled. Uniform strains that split it led to no clearly lower state, but no run started from a Jahn–Teller distortion that alternates from ion to ion. So r²SCAN could have missed a gap that needs such a distortion, or an order of the orbitals or charges.", "It is a half-metal, with its gap in the minority spin. The polarisation's average reaches an edge of that gap, so the polarisation isn't a half-metal's 100% in the other spin, and the crystal may only be near one."]}}